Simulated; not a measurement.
{"formula": "CaGeP", "space_group": "P4/nmm", "property": "electric field gradients and quadrupole couplings", "method": {"name": "r²SCAN", "program": "dft", "known_error": "In our tests on 74 crystals, 83 quadrupole couplings of various elements lay typically 10% from the measured ones, and within 25% four times in five, though small ones can be far off."}, "notes": ["The gradients are for atoms at rest. Vzz is the tensor's principal value of largest size. A coupling is the size of eQVzz/h, for the isotope's tabulated quadrupole moment Q (Stone, IAEA, INDC(NDS)-0833, 2021)."], "caution": "Some of these results are doubtful; see the notes after them.", "structure": {"origin_choice": 2, "cell": {"a": 4.071, "c": 8.26}, "sites": [["Ca", "2c", 0.25, 0.25, 0.1756], ["Ge", "2c", 0.25, 0.25, 0.5481], ["P", "2c", 0.25, 0.25, 0.8209]], "relaxed_in": "r²SCAN", "starting_structure": "a calculated one from the Alexandria database"}, "values": {"sites": {"Ca": {"Vzz_1e21_V_per_m2": 3.47, "asymmetry": 0.0, "Vzz_axis": "along c (along its bonds to Ge and P)", "isotope": "43Ca", "quadrupole_coupling_size_MHz": 3.42, "highest_NQR_line_MHz": 0.733}, "Ge": {"Vzz_1e21_V_per_m2": -15.9, "asymmetry": 0.0, "isotope": "73Ge", "quadrupole_coupling_size_MHz": 75.5, "highest_NQR_line_MHz": 12.6}, "P": {"Vzz_1e21_V_per_m2": 6.24, "asymmetry": 0.0}}}, "ground_state": {"method": "r²SCAN", "program": "dft", "energy_above_hull_meV_per_atom": 73, "magnetic_order": "none"}, "notes_on_the_results": {"notes": ["At Ge and P, a coarser mesh of k-points may change the gradient by up to a quarter, or by 0.04 × 10²¹ V/m² where it is small."]}, "run_times": {"this_property": ["r²SCAN single point with electric field gradients (6 atoms, 2,744 k-points): 8 s on 16 vCPUs (AMD EPYC).", "r²SCAN single point with electric field gradients (6 atoms, 1,352 k-points): 16 s on 4 vCPUs (AMD EPYC).", "Together these used 3.2 vCPU-minutes."]}}